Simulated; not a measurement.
{"formula": "PrScSi", "space_group": "I4/mmm", "property": "electron–phonon coupling and superconductivity", "method": {"name": "An attempt at harmonic phonons and their coupling to the electrons by linear response in r²SCAN, without spin–orbit coupling, and then at the isotropic Eliashberg equations, with an assumed μ* of 0.13, the conventional value (arXiv:cond-mat/9604124), which we take at the phonons' root mean square energy", "program": "our DFT code", "known_error": "In our tests on 39 superconductors it gave 0.3 to 5.5 times the measured transition temperature, and typically 1.3 times, on 20 its λ was typically 1.5 times the value inferred from experiment, and a few metals that hardly superconduct, or don't, got transitions of up to 12 K, but no crystal in those tests has 4f moments."}, "notes": ["Our DFT code relaxed the crystal again in r²SCAN, where its volume is the same. Linear response gave its harmonic phonons and their coupling to the electrons, on a mesh that stands for a supercell 12 Å wide. The electrons' smearing of 0.4 eV, with which the phonons were calculated, can hide a weak charge-density wave. For the sums over the Fermi surface, the phonons and their coupling were interpolated onto a much denser mesh.", "Spin fluctuations are left out, and if they are strong here they would lower the transition, or remove it. The 4f moments of Pr, which would break the pairs and could remove any transition, are left out.", "The remaining notes are on the crystal's structure and ground state.", "Pr is calculated as trivalent, with its 4f electrons held in the core, so their moment and levels are left out. Its PAW file is pslibrary's, regenerated with an added f projector that was set by agreement with VASP.", "r²SCAN can give a metal moments that are too large, or that the real one lacks, and can choose the wrong order."], "caution": "Some of these results are doubtful; see the notes after them.", "values": {"electron_phonon_coupling_lambda": null, "superconducting_temperature_without_4f_moments_K": null}, "structure": {"cell": {"a": 4.317, "c": 16.047}, "sites": [["Pr", "4e", 0, 0, 0.1773], ["Sc", "4c", 0, 0.5, 0], ["Si", "4e", 0, 0, 0.3803]], "relaxed_in": "r²SCAN", "starting_structure": "a calculated one from the Materials Project"}, "ground_state": {"method": "r²SCAN", "program": "our DFT code", "energy_above_hull_meV_per_atom": 0, "magnetic_order_without_4f_moments": "ferromagnetic"}, "notes_on_the_results": {"notes": ["No value is given. The ground state has moments, which a run in PBEsol didn't keep, and this calculation is of the crystal without them.", "The run's numbers follow all the same. They may be far off.", "Coupling: λ = 0.63, with 1.26 states per eV per atom at r²SCAN's Fermi level. The density of states is averaged over much less than 0.1 eV, and a mean over that range differs from it. The phonons that couple have a logarithmic mean of 13.5 meV and a root mean square of 17.3 meV, so λ⟨ω²⟩ = 188 meV². That product goes inversely as the mass of the atoms that move, so it weighs light atoms most, and compares the strength of scattering only between crystals of like masses. The highest phonon is 33.4 meV.", "Phonons under 11.7 meV give half of λ. By wavevector, the 40% of the zone that couples most strongly gives half. The three lowest of the 18 branches give 36%. By the atoms that move, Pr gives 0.33, Sc gives 0.18 and Si gives 0.12.", "Transition: the isotropic Eliashberg equations give 2.6 K with an assumed repulsion of μ* = 0.13 at the phonons' root mean square energy, 3.8 K with 0.10 and 1.7 K with 0.16. McMillan's formula gives 2.9 K, and Allen and Dynes's 3.0 K.", "The anisotropic equations, which let the gap vary over the Fermi surface as it can in a clean crystal, and follow the density of states away from the Fermi level, give 3.1 K. At a quarter of that temperature, the middle 90% of the states at the Fermi level have gaps of 0.28 to 0.59 meV, a spread of 71% of their mean.", "The coupling makes the electrons 1 + λ = 1.63 times as heavy, and with that their heat capacity over the temperature is γ = 14.54 mJ/(mol K²) per formula unit. The bands alone give a plasma energy of E = 2.4 eV and a Fermi speed of v = 0.21 × 10⁶ m/s, in the mean over directions. Without defects, the London penetration depth is then ħc√(1 + λ)/E = 104 nm. Mitrović's fit gives a superconducting gap of Δ = 0.404 meV for the isotropic transition, and so a coherence length of ħv/(πΔ(1 + λ)) = 67 nm.", "With an eighth of the points on the mesh for the Fermi surface, λ comes out within 1%, and the transition within 0.1 K. The density of states on the mesh for the Fermi surface is 4% below the converged one, so λ is probably about as much too low. The figure that is given for the states at the Fermi level is the converged one, and not the mesh's. The phonons' own mesh wasn't refined. The phonons were calculated directly at none of the wavevectors that would double the primitive cell, so an instability there could be missed."]}, "run_times": {"this_property": ["Our DFT code, r²SCAN single point, 2 runs (6 atoms): 7 s (64 k-points) and 12 s (576 k-points) on 4 vCPUs (Intel Xeon).", "Our DFT code, r²SCAN relaxation (6 atoms, 243 k-points, 5 steps): 14 s on 4 vCPUs (Intel Xeon).", "Our DFT code, r²SCAN DFPT electron–phonon coupling with its ground state, Boltzmann resistivity and Eliashberg equations (6 atoms, 243 k-points, 9-point q-mesh, 4,608-point fine k- and q-mesh): 24 min on 16 vCPUs (AMD EPYC).", "Together these used 6.4 vCPU-hours."]}}